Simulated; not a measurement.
{"formula": "BaMg3Au2", "space_group": "P6/mmm", "property": "Mössbauer parameters", "of": {"nucleus": "197Au"}, "method": {"name": "r²SCAN", "program": "dft", "known_error": "Those of linear gold(I) were 11 to 38% too small, and those of square-planar gold(III) up to 1.9 mm/s off, most of all where the measured one is near zero."}, "notes": ["Spin–orbit coupling is left out, which can move the gradients at and beside Au. In our tests it moved some heavy elements' by next to nothing, and Bi's in Bi₂Se₃ by over half.", "The line was fitted to shifts from −1.47 to +2.45 mm/s, so one outside that range may be further off."], "structure": {"cell": {"a": 10.658, "c": 4.464}, "sites": [["Ba", "1a", 0, 0, 0], ["Ba", "2d", "1/3", "2/3", 0.5], ["Mg", "3f", 0.5, 0, 0], ["Mg", "6k", 0.2985, 0, 0.5], ["Au", "6l", 0.1898, 0.3796, 0]], "relaxed_in": "r²SCAN", "starting_structure": "a calculated one from the Alexandria database"}, "values": {"sites": {"Au": {"isomer_shift_mm_per_s": null, "quadrupole_splitting_mm_per_s": 1.92, "Vzz_1e21_V_per_m2": 18.1, "asymmetry": 0.03, "Vzz_axis": "at right angles to c"}}}, "ground_state": {"method": "r²SCAN", "program": "dft", "energy_above_hull_meV_per_atom": 19, "magnetic_order": "none"}, "notes_on_the_results": {"notes": ["The parameters are for atoms at rest. Velocities are for the γ ray of 77.3 keV. The splitting has the sign of eQVzz, for the ground level's tabulated quadrupole moment Q of +547 mb (Stone, IAEA, INDC(NDS)-0833, 2021).", "At Au the isomer shift comes out as +6.10 mm/s.", "By Löwdin's projections in the DFT code, Au's d orbitals hold 9.80 electrons, and dxy + dx²−y² − (dxz + dyz)/2 − dz² is +0.01, with z along the axis of Vzz. These counts move charge from anions to cations, so they compare only between sites with like neighbours, and to about 0.03 electron. A positive imbalance makes Vzz more positive, but uneven p orbitals, which aren't counted, often outweigh it.", "The isomer shift is against a source in Pt, from the density at the nucleus by a straight line that is fitted to the measured shifts of 12 sites. It misses those by nearly a fifth of their range, so the shift isn't given as a value."]}, "run_times": {"this_property": ["r²SCAN single point with electric field gradients (18 atoms, 504 k-points): 3.5 min on 4 vCPUs (Intel Xeon).", "r²SCAN single point with electric field gradients on a coarser k-mesh as a check (18 atoms, 275 k-points): 1.7 min on 4 vCPUs (Intel Xeon).", "r²SCAN single point (18 atoms, 275 k-points): 13 s on 16 vCPUs (AMD EPYC).", "Together these used 24 vCPU-minutes."]}}